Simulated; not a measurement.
{"film": "Rh", "face": "Rh(111)", "precursor": "Rh(EtCp)(cod)", "co_reactants": ["O2", "CH3OH"], "abbreviations": {"EtCpH": "1-ethylcyclopentadiene, C7H10", "EtCp": "ethylcyclopentadienyl, C7H9", "cod": "1,5-cyclooctadiene, C8H12"}, "about": "A calculated cycle of thermal atomic layer deposition (ALD), in growth on one face of the film itself, so it says nothing of nucleation on another material. Its values are calculated, and use a measurement only where they say so. The precursor and the process may never have been tried, and volatility wasn't calculated. * marks an adsorbed species, (g) a gas and (s) a solid. Formulas show which atoms are joined, and no multiple bonds.", "caveat": "In rev-vdW-DF2's tests of this slab with Cl, CO and an adatom, a finer k-mesh than the energies' moved an energy of adsorption by up to 0.01 eV (0.6%), a wider cell (where the site was the same) by 0.04 eV (2.1%), and more held layers by 0.06 eV (3.0%), where the percentages are of those energies' mean size. The clean slab has no moment in rev-vdW-DF2, but r²SCAN+rVV10 has a magnetic state that is 3 meV an atom lower, which isn't used.", "series": ["Thermal ALD on Rh(111) with O2 and then CH3OH, in which the metal's precursor changes", "Thermal ALD on Rh(111) from Rh(EtCp)(cod), in which the co-reactant changes", "Thermal ALD from Rh(EtCp)(cod) and O2 and then CH3OH, in which the film or its face changes"], "conditions": "Rh(EtCp)(cod) at 10 Pa for 2 s, then O2 at 100 Pa for 10 s, then CH3OH at 100 Pa for 10 s, each followed by 5 s in vacuum.", "method": {"slab": "The slab was cut from the crystal at rev-vdW-DF2's lattice (a = 3.811 Å), and is 6.6 Å thick, with its lowest 50% of atoms held.", "dft": "Plane-wave PAW DFT in our DFT code. Each adsorbed fragment and each step was calculated alone on a slab about 11 to 14 Å wide. Learned potentials proposed poses and paths, and rev-vdW-DF2 gave the structures and the adsorbates' harmonic vibrations. r²SCAN+rVV10, optB88-vdW and RPBE are single points on those. optB88-vdW is close kin to rev-vdW-DF2, so their agreement shows little. RPBE has no dispersion, and can leave a molecule unbound on those structures, which acts as a false barrier to its landing, so its kinetics means little for bulky precursors.", "network": "The steps were listed by rule: the loss of each ligand, the scissions of small fragments, chosen transfers of H and of ligands, and the ways to volatile products. A step outside that list may be faster. A metal complex or silane that any of our cycles doses is taken only in the pose in which it lands, even where a step makes it on the face. Some have a form that is lower by 0.2 to about 2 eV, so such a step can be far too slow. A larger ligand breaks down only by the one or two routes that a rough search with the learned potential PET-MAD found easiest, and takes H in one order. That choice matters: for one Ru precursor, adding other cycles' carbon fragments cut the growth 7 to 600 times, and the precursor's own deposition thousands of times.", "rates": "Harmonic transition-state theory, on the adsorbates' own modes less a saddle's lowest, with those under 50 cm⁻¹ raised to that, and ideal gases with their full entropy. There's no tunnelling, and equivalent paths count once. Diffusion and a molecule's landing in its adsorbed state are assumed to have no barrier. An atom joins or leaves a solid, with no barrier, as a bare adatom. On a flat face a lone one usually lies well above the solid, so the last ligand may leave more easily at a real step or island. A metal atom can also do so with one of the face's O, as at a kink, and in a further run with one halogen. Either can give etching, which may or may not be real. Where DFT's layers of a compound film's own elements, or of Al or Zn, gather into islands, atoms also pass straight between those and the solids, which can speed etching as well as growth, though a step's values are a lone adatom's. Other atoms first have to leave theirs.", "simulation": "Our own mean-field rate equations, with 15 sites a nm² and nothing fitted to measurements, ran from the clean face for up to 100 cycles. Residues can go on building up for thousands, so even a growth that isn't marked as still changing may later fall, or stop. By-products never return, one with a metal, Si or B but no C or H leaves no faster than its vapour pressure in that functional allows (where it isn't also a reactant, and the calculated solids and 100 Pa of O2 can make it up; RPBE's is often many powers of ten above the others', and can give false etching), and the face keeps its structure. In a cycle, residues stay on top and block the face, and a solid that their chemical potentials favour is only noted. The precursor was also run by itself, on the steps that all its cycles on this face share, and once more with its metal's carbides, nitrides, oxides and phosphides free to grow and one atomic layer of the film within reach. Any carbon of its own can also become graphite, with no barrier, in a third such run, and in no other. In those three its own O, and its N except on a nitride, are crowded as its other fragments are. No other solid has a surface of its own, so the model can miss the growth of an oxide that ends a real window. The cycles ended sooner only where they repeated exactly, or were very slow to integrate. Any others are marked as still changing if their deposit varied by over 5% plus 0.005 atoms a nm² in the last 30, unless they swing. A swing's mean can depend on the time steps. Bare foreign adatoms that are under 1e-20 a site name no solid, unless the face also holds islands of them, or bare carbon chains.", "crowding": "A fragment's binding weakens as in DFT's layers of it, or of one with the same two or more atoms other than H, and steeply beyond the densest, which a small cell can make too sharp for a large ligand. Any other, and NH3, is raised by the layer's spreading pressure times its van der Waals footprint, and if it's volatile by at most its binding. Any attraction in DFT's layers is left out, unless single atoms gather into islands. A gas with a calculated vapour pressure counts as volatile above 1e-4 Pa, a sharp switch that can itself start or stop the growth. Only this cycle's own layers lend their curves, so another cycle on this face may crowd the same fragment differently. A molecule that may lie on top of the layer takes almost no room, so one that evaporates slowly can pile up past a layer. A metal complex's saddle is raised as its reactants are, and any other by the mean of its two sides. There are no hydrogen bonds between unlike species, so NH3 and H2O are hindered too much. In 5678 of our rev-vdW-DF2 calculations of a fragment or a saddle in a layer of another, made after this rule was chosen, the mean rise was 0.52 eV, and 0.80 eV by this rule, whose mean error was 0.50 eV (77% of the rises' mean size). 40% of those layers were of O, CO, Cl or F, and 75% on pure metals. A full layer can jam, since a step's products need their whole size in it, which can give a false lack of growth. Growth can be very sensitive to those sizes: making one residue 7% smaller cut one cycle's a hundredfold, and giving fragments that differ only in H their own sizes, in place of one, moved some onsets by over 200 K, in several functionals alike. The model also assumes that H crowds only H, that bare metal atoms crowd only each other, that a co-reactant's own O, N, halogen, Si, B, Al or Zn species crowd only each other (but for O beside a halide or oxide precursor), and that all the rest crowd each other. In DFT's layers those groups do crowd each other. The assumption stands in for a real layer's defects and for reactions on top of it, so the groups' amounts can add up to more than a real face holds. One further run has a single group. Where a layer was calculated in two cells, and its lone fragment binds more strongly in the wider one than in the narrower, that gain is left out, as is any smaller repulsion."}, "checks_against_measurements": ["This model missed our pass mark against published processes (70% of each outcome right, and temperatures within 50 K, better than guessing their median and 75% in order). So did an earlier version, whose cases guided its changes. It ran at its own doses, on flat faces, and is fitted to no case, but wasn't built blind to any. Growth counted, self-limited or not, at any temperature that the paper tried, unless one foreign solid stayed favoured. The figures are rev-vdW-DF2's. Its new cases are too few for a pass. Of 6 processes that grew the metal, it grew it in 3, but all of those are just old cases with one more dose. In 6 that grew an oxide or a nitride, it grew no metal, but nothing else either. For 7 precursors, its temperatures of decomposition were a mean 219 K from the published ones (42% of the absolute temperature; +162 K with its sign), or 120 K (23%; +40 K) if their carbon can become graphite, against 85 K for guessing their median. Many of the published ones are only upper bounds, and one is disputed. On the old cases, which are no test of the changes, it grew the metal in 19 of the 24 that did (RPBE in 4, and rev-vdW-DF2 in 2 if every adsorbate crowds every other), and wrongly in 3 of the 11 that didn't. It was off by 78 K (16%; +58 K) in 18 lowest reported temperatures of growth, against 47 K for guessing, and by 267 K (50%; +255 K) in 8 of decomposition, or 126 K (24%; +37 K) with graphite, against 86 K. Temperatures outside 50 to 650 °C count as those ends, and without graphite 9 of the 15 precursors didn't decompose below 650 °C. Most of the processes that grew the metal burn the ligands of Ru, Rh or Ir, and none confirms the model's growth from a chloride, or of a silicide or an aluminide.", "Against the tabulated enthalpies of 26 whole reactions of 12 precursors (halides, carbonyls and RuO₄), for each molecule of precursor, the mean absolute error was 1.57 eV (47% of the mean size) in rev-vdW-DF2, 1.59 (47%) in r²SCAN+rVV10, 1.94 (57%) in optB88-vdW and 1.76 (52%) in RPBE. Every one was too far uphill in every method, so the methods' spread doesn't show this error. VASP repeated three of them in all but RPBE, and was a further 0.05 to 0.36 eV uphill (2% to 13% of the error). In rev-vdW-DF2, 93 differences between them of over 0.3 eV (5.1 on average) were 15% off, and 95% had the right sign. So rev-vdW-DF2 missed our pass mark (0.5 eV and 15%). For 3 that burn two precursors' ligands, the mean absolute error was 5.53 eV (8.9% of the mean size) in rev-vdW-DF2, 4.46 (7.1%) in r²SCAN+rVV10, 5.67 (9.1%) in optB88-vdW and 4.88 (7.8%) in RPBE. So rev-vdW-DF2 missed our pass mark (the same).", "Against 15 barriers of small molecules on Ru, Rh, Ir and NiAl, derived from measurements (three are those of functionals that match molecular beams, one of them RPBE), the mean absolute error was 0.41 eV (46% of the mean size) in rev-vdW-DF2, 0.50 (55%) in r²SCAN+rVV10, 0.35 (39%) in optB88-vdW and 0.16 (18%) in RPBE. On average rev-vdW-DF2 put the 7 from the gas 0.56 eV (77%) too low, the 5 splittings on the surface 0.29 eV (31%) too low and the 3 recombinations 0.28 eV (22%) too high. In rev-vdW-DF2, 29 differences between them of over 0.2 eV (0.87 on average) were 58% off, and 86% had the right sign. So rev-vdW-DF2 missed our pass mark (0.2 eV and 25%, with differences under 50% off and 85% right in sign). RPBE met it. Trends between faces are barely tested. No measured case had a halogen, a precursor or a large ligand, or was on Mo or a silicide.", "Against 9 binding energies of H, O and small molecules on Ru, Rh and Ir, derived from measurements, the mean absolute error was 0.33 eV (29% of the mean size) in rev-vdW-DF2, 0.49 (43%) in r²SCAN+rVV10, 0.33 (29%) in optB88-vdW and 0.29 (25%) in RPBE. In rev-vdW-DF2, all of them were too strong. RPBE's error is mostly that of NH₃ and two alkanes, which it binds too weakly or not at all. In rev-vdW-DF2, 7 differences between them of over 0.2 eV (0.61 on average) were 25% off, and 100% had the right sign. So rev-vdW-DF2 missed our pass mark (0.2 eV and 25%, with differences under 50% off and 85% right in sign). Trends between faces are barely tested. No measured case had a halogen, a precursor or a large ligand, or was on Mo or a compound."], "this_network": {"fragments": 127, "steps": {"with a saddle": 217, "with an estimated top": 6, "left out for want of a value": 2}, "layers": 12, "left_out": ["Rh(EtCp)(cod)* + O* → Rh(EtCp)* + cyclo[CH(O)CH2CH2CHCHCH2CH2CH]*", "CH2* + O* → CH* + OH*"]}, "how_steps_are_given": "Each functional's list is the reaction energy and the barrier (electronic, in eV), and log10 of the rate constant per second at 200, 300 and 400 °C. All are for the bare face, and count from reactants that lie apart, so crowding changes them. A rate is the constant times each reactant's coverage, and a landing's is for one site at its dose's pressure. The bonds and the prefactor are rev-vdW-DF2's, and the prefactor goes with the electronic barrier at 300 °C. The lists of fastest steps rank only scissions, chosen transfers and desorption, and not additions or most other reverse steps, which may be faster.", "cycle": {"simulation": "rev-vdW-DF2's at 300 °C", "outcome": "self-limited growth", "its last cycle's balance for each Rh atom, to two figures, without traces but with side reactions, which an endless supply of gas can make huge": "Rh(EtCp)(cod)(g) + 67 CH3OH(g) + 22 O2(g) → Rh(s) + 21 CO2(g) + 60 CO(g) + 140 H2(g) + 8 H2O(g)", "route": "One closed route along that cycle's net flows, for one unit of Rh. Others run beside it, so its net reaction needn't be the balance. On balance this route takes up no CH3OH.", "net": {"reaction": "Rh(EtCp)(cod)(g) + 15 O2(g) → Rh(s) + 15 CO2(g) + 21/2 H2(g)", "electronic energy, and free energy at 200, 300 and 400 °C with each gas at 1 bar, in eV": {"rev-vdW-DF2": [-58.01, -64.9, -66.02, -67.17], "r²SCAN+rVV10": [-56.51, -63.4, -64.52, -65.67], "optB88-vdW": [-58.46, -65.35, -66.46, -67.61], "RPBE": [-57.89, -64.78, -65.9, -67.05]}, "agreement": "The functionals agree on the sign at 300 °C, where they differ by up to 1.94 eV, or 3% of its mean size.", "by_other_methods": {"about": "Enthalpy at 298 K, partly from measurement. The gases and the solid's free atoms are in each method, in Gaussians, with rev-vdW-DF2's vibrations. The atoms condense by their elements' measured enthalpies of sublimation (CRC Handbook, 2000), and a compound forms from its elements in rev-vdW-DF2. It has no spin–orbit coupling, whose lowering of a heavy atom would put deposition further downhill. No rate or simulation uses it. Against the tabulated enthalpies of 12 reductions of gaseous halides and oxides by H₂, the mean absolute error was 0.46 eV (20% of the mean size) in ωB97M-V, 0.55 (23%) in ωB97M(2) and 0.35 (15%) in CCSD(T). So ωB97M-V missed our pass mark (0.5 eV and 15%). On the 26 reactions by which the slabs' methods were checked, the mean absolute error was 0.72 eV (21% of the mean size) in ωB97M-V, 0.85 (25%) in ωB97M(2) and 0.32 (9.4%) in CCSD(T). On the 3 that burn ligands, the mean absolute error was 1.68 eV (2.7% of the mean size) in ωB97M-V, 1.68 (2.7%) in ωB97M(2) and 0.32 (2.1%) in CCSD(T) (on the 1 that gave a value). No scored case had Rh or Ir.", "enthalpy_at_25_°C_eV": {"CCSD(T)": -62.09, "ωB97M-V": -61.33, "ωB97M(2)": -61.23}}}, "doses": [{"dose": "Rh(EtCp)(cod)", "sum": "Rh(EtCp)(cod)(g) → Rh(s) + CCHCHCHCCHC* + 2 CCHCHC* + 13/2 H2(g)", "steps": [{"step": "Rh(EtCp)(cod)(g) → Rh(EtCp)(cod)*", "rev-vdW-DF2": [-1.56, 0.0, 3.7, 3.6, 3.6], "r²SCAN+rVV10": [-1.96, 0.0, 3.7, 3.6, 3.6], "optB88-vdW": [-1.63, 0.0, 3.7, 3.6, 3.6], "RPBE": [0.37, 0.37, -5.2, -4.4, -3.8]}, {"step": "Rh(EtCp)(cod)* → Rh(cyclo[C(CHCH3)CHCHCHCH])(cod)* + H*", "rev-vdW-DF2": [-1.87, 0.33, 10.4, 10.8, 11.1], "r²SCAN+rVV10": [-2.1, 0.25, 11.3, 11.5, 11.7], "optB88-vdW": [-1.77, 0.48, 8.8, 9.5, 10.0], "RPBE": [-0.56, 0.69, 6.6, 7.6, 8.4], "bonds_at_the_saddle": "C–H 1.43 Å", "log10_prefactor": 13.7}, {"step": "Rh(cyclo[C(CHCH3)CHCHCHCH])(cod)* → Rh(cod)* + cyclo[C(CHCH3)CHCHCHCH]*", "rev-vdW-DF2": [-0.7, 0.05, 12.8, 12.9, 12.9], "r²SCAN+rVV10": [-0.78, 0.04, 12.9, 13.0, 13.0], "optB88-vdW": [-0.7, 0.05, 12.8, 12.9, 13.0], "RPBE": [-1.11, 0.03, 13.0, 13.1, 13.1], "bonds_at_the_saddle": "Rh–C 2.34 Å", "log10_prefactor": 13.3}, {"step": "Rh(cod)* → Rh(cyclo[CH2CH2CHCHCH2CHCHCH])* + H*", "rev-vdW-DF2": [0.12, 0.98, 3.3, 4.9, 6.0], "r²SCAN+rVV10": [0.09, 0.9, 4.1, 5.5, 6.6], "optB88-vdW": [0.18, 1.06, 2.4, 4.2, 5.4], "RPBE": [0.2, 1.36, -0.8, 1.5, 3.2], "bonds_at_the_saddle": "C–H 1.18 Å", "log10_prefactor": 13.5}, {"step": "Rh(cyclo[CH2CH2CHCHCH2CHCHCH])* → Rh* + cyclo[CH2CH2CHCHCH2CHCHCH]*", "note": "Its top is the highest of several saddles.", "rev-vdW-DF2": [0.19, 1.14, 1.4, 3.3, 4.5], "r²SCAN+rVV10": [-0.02, 1.01, 2.8, 4.4, 5.5], "optB88-vdW": [0.3, 1.21, 0.6, 2.6, 4.0], "RPBE": [1.02, 1.96, -7.3, -4.0, -1.6], "bonds_at_the_saddle": "Rh–C 2.02 Å", "log10_prefactor": 13.3}, {"step": "cyclo[CH2CH2CHCHCH2CHCHCH]* → cyclo[CH2CHCHCHCH2CHCHCH]* + H*", "rev-vdW-DF2": [-0.43, 0.4, 9.9, 10.5, 10.9], "r²SCAN+rVV10": [-0.5, 0.38, 10.1, 10.6, 11.0], "optB88-vdW": [-0.34, 0.5, 8.9, 9.6, 10.2], "RPBE": [-0.25, 0.55, 8.4, 9.2, 9.8], "bonds_at_the_saddle": "C–H 1.48 Å", "log10_prefactor": 14.0}, {"step": "cyclo[CH2CHCHCHCH2CHCHCH]* → cyclo[CCHCH2CHCHCHCH2CH]* + H*", "rev-vdW-DF2": [0.06, 0.55, 8.6, 9.4, 10.0], "r²SCAN+rVV10": [0.03, 0.55, 8.5, 9.3, 9.9], "optB88-vdW": [0.13, 0.62, 7.8, 8.7, 9.4], "RPBE": [0.11, 0.61, 7.9, 8.8, 9.5], "bonds_at_the_saddle": "C–H 1.62 Å", "log10_prefactor": 14.2}, {"step": "cyclo[CCHCH2CHCHCHCH2CH]* → cyclo[CCCH2CHCHCHCH2CH]* + H*", "rev-vdW-DF2": [-0.12, 0.45, 9.4, 10.1, 10.5], "r²SCAN+rVV10": [-0.14, 0.46, 9.3, 10.0, 10.4], "optB88-vdW": [-0.06, 0.51, 8.8, 9.5, 10.1], "RPBE": [-0.08, 0.5, 8.9, 9.6, 10.1], "bonds_at_the_saddle": "C–H 1.57 Å", "log10_prefactor": 14.0}, {"step": "cyclo[CCCH2CHCHCHCH2CH]* → cyclo[CCCH2CHCHCCH2CH]* + H*", "rev-vdW-DF2": [-0.08, 0.58, 8.2, 9.0, 9.6], "r²SCAN+rVV10": [-0.11, 0.59, 8.0, 8.9, 9.5], "optB88-vdW": [0.08, 0.73, 6.6, 7.7, 8.5], "RPBE": [0.13, 0.79, 6.0, 7.2, 8.1], "bonds_at_the_saddle": "C–H 1.52 Å", "log10_prefactor": 14.1}, {"step": "cyclo[CCCH2CHCHCCH2CH]* → cyclo[CCCH2CHCHCCHCH]* + H*", "rev-vdW-DF2": [-0.29, 0.53, 9.0, 9.7, 10.3], "r²SCAN+rVV10": [-0.36, 0.49, 9.4, 10.1, 10.6], "optB88-vdW": [-0.18, 0.66, 7.6, 8.6, 9.3], "RPBE": [-0.19, 0.64, 7.9, 8.8, 9.5], "bonds_at_the_saddle": "C–H 1.49 Å", "log10_prefactor": 14.4}, {"step": "cyclo[CCCH2CHCHCCHCH]* → cyclo[CCCHCHCCHCHCH]* + H*", "rev-vdW-DF2": [-0.32, 0.69, 7.0, 8.1, 8.8], "r²SCAN+rVV10": [-0.42, 0.64, 7.4, 8.4, 9.2], "optB88-vdW": [-0.28, 0.76, 6.1, 7.4, 8.3], "RPBE": [-0.28, 0.75, 6.2, 7.5, 8.3], "bonds_at_the_saddle": "C–H 1.48 Å", "log10_prefactor": 14.1}, {"step": "cyclo[CCCHCHCCHCHCH]* → CCHCHCHCCHCHC*", "rev-vdW-DF2": [-0.56, 0.98, 3.1, 4.8, 6.1], "r²SCAN+rVV10": [-0.74, 0.96, 3.2, 4.9, 6.2], "optB88-vdW": [-0.52, 1.02, 2.5, 4.4, 5.7], "RPBE": [-0.53, 1.0, 2.8, 4.6, 5.9], "bonds_at_the_saddle": "C–C 1.95 Å", "log10_prefactor": 13.4}, {"step": "cyclo[C(CHCH3)CHCHCHCH]* → cyclo[C(CHCH2)CHCHCHCH]* + H*", "rev-vdW-DF2": [-0.15, 0.6, 7.4, 8.3, 9.0], "r²SCAN+rVV10": [-0.24, 0.57, 7.7, 8.6, 9.2], "optB88-vdW": [-0.04, 0.71, 6.2, 7.4, 8.2], "RPBE": [0.04, 0.75, 5.9, 7.1, 7.9], "bonds_at_the_saddle": "C–H 1.34 Å", "log10_prefactor": 13.6}, {"step": "cyclo[C(CHCH2)CHCHCHCH]* → cyclo[C(CHCH)CHCHCHCH]* + H*", "rev-vdW-DF2": [0.0, 0.54, 8.7, 9.5, 10.0], "r²SCAN+rVV10": [-0.07, 0.51, 9.0, 9.7, 10.2], "optB88-vdW": [0.11, 0.64, 7.6, 8.5, 9.2], "RPBE": [0.12, 0.66, 7.4, 8.4, 9.1], "bonds_at_the_saddle": "C–H 1.61 Å", "log10_prefactor": 14.2}, {"step": "cyclo[C(CHCH)CHCHCHCH]* → cyclo[C(CHC)CHCHCHCH]* + H*", "rev-vdW-DF2": [0.0, 0.55, 8.5, 9.3, 9.9], "r²SCAN+rVV10": [-0.05, 0.56, 8.4, 9.3, 9.9], "optB88-vdW": [0.05, 0.62, 7.8, 8.8, 9.4], "RPBE": [0.02, 0.59, 8.0, 9.0, 9.6], "bonds_at_the_saddle": "C–H 1.59 Å", "log10_prefactor": 14.2}, {"step": "CCHCHCHCCHCHC* → CHCHCHC* + CCHCHC*", "rev-vdW-DF2": [0.26, 1.37, -0.4, 2.1, 3.9], "r²SCAN+rVV10": [0.2, 1.45, -1.3, 1.3, 3.2], "optB88-vdW": [0.35, 1.34, -0.1, 2.3, 4.1], "RPBE": [0.24, 1.23, 1.1, 3.3, 4.9], "bonds_at_the_saddle": "C–C 1.98 Å", "log10_prefactor": 14.1}, {"step": "cyclo[C(CHC)CHCHCHCH]* → CHCHCHCHCCHC*", "rev-vdW-DF2": [0.27, 1.13, 1.5, 3.5, 4.9], "r²SCAN+rVV10": [0.23, 1.18, 0.9, 3.1, 4.5], "optB88-vdW": [0.34, 1.2, 0.8, 2.9, 4.4], "RPBE": [0.34, 1.2, 0.7, 2.9, 4.4], "bonds_at_the_saddle": "C–C 1.96 Å", "log10_prefactor": 13.5}, {"step": "CHCHCHCHCCHC* → CCHCHCHCCHC* + H*", "rev-vdW-DF2": [-0.17, 0.43, 9.6, 10.3, 10.7], "r²SCAN+rVV10": [-0.29, 0.35, 10.4, 10.9, 11.3], "optB88-vdW": [-0.1, 0.51, 8.8, 9.6, 10.2], "RPBE": [-0.12, 0.49, 9.0, 9.7, 10.3], "bonds_at_the_saddle": "C–H 1.55 Å", "log10_prefactor": 14.0}, {"step": "CHCHCHC* → CCHCHC* + H*", "rev-vdW-DF2": [-0.25, 0.33, 10.8, 11.2, 11.5], "r²SCAN+rVV10": [-0.31, 0.3, 11.0, 11.4, 11.7], "optB88-vdW": [-0.21, 0.38, 10.2, 10.7, 11.1], "RPBE": [-0.23, 0.36, 10.4, 10.9, 11.3], "bonds_at_the_saddle": "C–H 1.57 Å", "log10_prefactor": 14.1}, {"step": "2 H* → H2*, with no saddle by assumption", "times": "13/2", "note": "Many starts of H2* fell apart as they relaxed on the learned potential PET-MAD, so the simulation lets it split and rejoin with no saddle, beside any path that has one. DFT didn't test that.", "reaction_energy_eV": {"rev-vdW-DF2": 0.57, "r²SCAN+rVV10": 0.62, "optB88-vdW": 0.53, "RPBE": 0.53}}, {"step": "H2* → H2(g)", "times": "13/2", "rev-vdW-DF2": [0.47, 0.47, 9.4, 10.2, 10.7], "r²SCAN+rVV10": [0.65, 0.65, 7.4, 8.6, 9.3], "optB88-vdW": [0.39, 0.39, 10.3, 10.9, 11.3], "RPBE": [0.22, 0.22, 12.0, 12.3, 12.6], "log10_prefactor": 14.3}, {"step": "Rh* → Rh(s)", "reaction_energy_eV": {"rev-vdW-DF2": -1.55, "r²SCAN+rVV10": -1.62, "optB88-vdW": -1.47, "RPBE": -1.36}}]}, {"dose": "O2", "sum": "CCHCHCHCCHC* + 2 CCHCHC* + 15 O2(g) → 15 CO2(g) + 4 H2(g)", "steps": [{"step": "O2(g) → O2*", "times": "15", "rev-vdW-DF2": [-1.7, 0.0, 5.2, 5.1, 5.1], "r²SCAN+rVV10": [-1.71, 0.0, 5.2, 5.1, 5.1], "optB88-vdW": [-1.73, 0.0, 5.2, 5.1, 5.1], "RPBE": [-0.92, 0.0, 5.2, 5.1, 5.1]}, {"step": "O2* → 2 O*", "times": "15", "rev-vdW-DF2": [-2.72, 0.09, 12.3, 12.4, 12.5], "r²SCAN+rVV10": [-2.93, 0.15, 11.6, 11.9, 12.0], "optB88-vdW": [-2.72, 0.08, 12.4, 12.5, 12.6], "RPBE": [-2.58, 0.11, 12.0, 12.2, 12.3], "bonds_at_the_saddle": "O–O 1.65 Å", "log10_prefactor": 13.2}, {"step": "CCHCHCHCCHC* + O* → CCHCCHCHCHCO*", "rev-vdW-DF2": [0.11, 1.67, -4.5, -1.4, 0.7], "r²SCAN+rVV10": [0.18, 1.84, -6.3, -2.9, -0.5], "optB88-vdW": [0.1, 1.68, -4.6, -1.5, 0.7], "RPBE": [0.03, 1.68, -4.6, -1.5, 0.7], "bonds_at_the_saddle": "C–O 1.91 Å", "log10_prefactor": 13.3}, {"step": "CCHCCHCHCHCO* → CHCHCHCCHC* + CO*", "rev-vdW-DF2": [-0.47, 0.75, 6.4, 7.8, 8.7], "r²SCAN+rVV10": [-0.46, 0.83, 5.6, 7.0, 8.1], "optB88-vdW": [-0.41, 0.74, 6.6, 7.9, 8.8], "RPBE": [-0.6, 0.54, 8.6, 9.6, 10.2], "bonds_at_the_saddle": "C–C 1.81 Å", "log10_prefactor": 14.3}, {"step": "CHCHCHCCHC* → CCHCHCCHC* + H*", "rev-vdW-DF2": [-0.27, 0.34, 10.7, 11.1, 11.5], "r²SCAN+rVV10": [-0.34, 0.31, 10.9, 11.4, 11.7], "optB88-vdW": [-0.22, 0.39, 10.1, 10.6, 11.0], "RPBE": [-0.24, 0.37, 10.3, 10.8, 11.2], "bonds_at_the_saddle": "C–H 1.56 Å", "log10_prefactor": 14.1}, {"step": "CCHCHCCHC* + O* → CCHCHC(O)CHC*", "rev-vdW-DF2": [0.36, 1.25, 0.0, 2.3, 4.0], "r²SCAN+rVV10": [0.38, 1.45, -2.2, 0.5, 2.4], "optB88-vdW": [0.33, 1.14, 1.1, 3.2, 4.8], "RPBE": [0.3, 1.11, 1.4, 3.5, 4.9], "bonds_at_the_saddle": "C–O 2.02 Å", "log10_prefactor": 13.2}, {"step": "CCHCHC(O)CHC* → CCHCO* + CHCHC*", "rev-vdW-DF2": [0.11, 0.86, 4.7, 6.3, 7.4], "r²SCAN+rVV10": [0.06, 0.98, 3.4, 5.2, 6.5], "optB88-vdW": [0.14, 0.84, 5.0, 6.5, 7.6], "RPBE": [0.04, 0.66, 6.9, 8.1, 8.9], "bonds_at_the_saddle": "C–C 1.93 Å", "log10_prefactor": 13.9}, {"step": "CCHCHC* + O* → CCHCHCO*", "times": "2", "rev-vdW-DF2": [0.0, 1.73, -4.7, -1.5, 0.8], "r²SCAN+rVV10": [0.07, 1.94, -6.9, -3.3, -0.8], "optB88-vdW": [-0.02, 1.65, -3.8, -0.8, 1.4], "RPBE": [-0.1, 1.61, -3.4, -0.4, 1.7], "bonds_at_the_saddle": "C–O 1.89 Å", "log10_prefactor": 13.8}, {"step": "CCHCHCO* → CHCHC* + CO*", "times": "2", "rev-vdW-DF2": [-0.43, 0.87, 4.9, 6.5, 7.6], "r²SCAN+rVV10": [-0.47, 0.92, 4.3, 6.0, 7.2], "optB88-vdW": [-0.42, 0.87, 4.9, 6.5, 7.6], "RPBE": [-0.56, 0.68, 6.9, 8.1, 9.0], "bonds_at_the_saddle": "C–C 1.80 Å", "log10_prefactor": 14.1}, {"step": "CCHCO* → CHC* + CO*", "rev-vdW-DF2": [-0.61, 0.63, 8.0, 9.1, 9.9], "r²SCAN+rVV10": [-0.65, 0.71, 7.1, 8.4, 9.3], "optB88-vdW": [-0.57, 0.55, 8.8, 9.8, 10.5], "RPBE": [-0.71, 0.41, 10.3, 11.0, 11.6], "bonds_at_the_saddle": "C–C 2.02 Å", "log10_prefactor": 14.7}, {"step": "CHCHC* → CCHC* + H*", "times": "3", "rev-vdW-DF2": [0.23, 0.75, 6.4, 7.6, 8.4], "r²SCAN+rVV10": [0.19, 0.75, 6.4, 7.6, 8.4], "optB88-vdW": [0.32, 0.84, 5.5, 6.8, 7.8], "RPBE": [0.29, 0.81, 5.8, 7.1, 8.0], "bonds_at_the_saddle": "C–H 1.63 Å", "log10_prefactor": 14.2}, {"step": "CCHC* → CHC* + C*", "times": "3", "rev-vdW-DF2": [-0.02, 1.13, 2.1, 4.2, 5.6], "r²SCAN+rVV10": [-0.18, 1.13, 2.2, 4.2, 5.6], "optB88-vdW": [0.04, 1.13, 2.2, 4.2, 5.6], "RPBE": [0.07, 1.18, 1.6, 3.7, 5.2], "bonds_at_the_saddle": "C–C 2.15 Å", "log10_prefactor": 14.1}, {"step": "CHC* → CH* + C*", "times": "4", "rev-vdW-DF2": [-0.45, 0.87, 3.6, 5.2, 6.3], "r²SCAN+rVV10": [-0.57, 0.85, 3.9, 5.4, 6.5], "optB88-vdW": [-0.45, 0.86, 3.7, 5.2, 6.3], "RPBE": [-0.42, 0.87, 3.6, 5.1, 6.3], "bonds_at_the_saddle": "C–C 2.29 Å", "log10_prefactor": 12.8}, {"step": "CH* + O* → HCO*", "times": "4", "rev-vdW-DF2": [0.4, 1.68, -4.6, -1.5, 0.7], "r²SCAN+rVV10": [0.52, 1.84, -6.3, -2.9, -0.4], "optB88-vdW": [0.36, 1.69, -4.6, -1.5, 0.7], "RPBE": [0.28, 1.66, -4.4, -1.3, 0.9], "bonds_at_the_saddle": "C–O 1.81 Å", "log10_prefactor": 13.3}, {"step": "HCO* → CO* + H*", "times": "4", "rev-vdW-DF2": [-1.08, 0.34, 10.3, 10.8, 11.2], "r²SCAN+rVV10": [-1.15, 0.31, 10.7, 11.2, 11.5], "optB88-vdW": [-1.01, 0.39, 9.8, 10.4, 10.9], "RPBE": [-1.15, 0.35, 10.2, 10.8, 11.2], "bonds_at_the_saddle": "C–H 1.19 Å", "log10_prefactor": 13.9}, {"step": "C* + O* → CO*", "times": "7", "rev-vdW-DF2": [-0.96, 1.84, -6.1, -2.7, -0.3], "r²SCAN+rVV10": [-0.79, 2.03, -8.2, -4.4, -1.8], "optB88-vdW": [-1.0, 1.84, -6.1, -2.7, -0.3], "RPBE": [-1.24, 1.8, -5.7, -2.4, 0.0], "bonds_at_the_saddle": "C–O 1.86 Å", "log10_prefactor": 13.5}, {"step": "CO* + O* → CO2*", "times": "15", "rev-vdW-DF2": [0.95, 1.43, -2.1, 0.6, 2.5], "r²SCAN+rVV10": [1.12, 1.54, -3.2, -0.3, 1.7], "optB88-vdW": [0.86, 1.39, -1.6, 1.0, 2.9], "RPBE": [0.38, 1.36, -1.2, 1.3, 3.1], "bonds_at_the_saddle": "O–C 1.78 Å", "log10_prefactor": 13.2}, {"step": "CO2* → CO2(g)", "times": "15", "rev-vdW-DF2": [0.17, 0.17, 12.3, 12.4, 12.5], "r²SCAN+rVV10": [0.27, 0.27, 11.3, 11.6, 11.8], "optB88-vdW": [0.23, 0.23, 11.7, 11.9, 12.1], "RPBE": [-0.11, 0.0, 13.0, 13.1, 13.1], "log10_prefactor": 14.0}, {"step": "2 H* → H2*, with no saddle by assumption", "times": "4", "values": "as above"}, {"step": "H2* → H2(g)", "times": "4", "values": "as above"}]}]}, "competing_reactions": {"fastest_steps_of_each_reactant_and_ligand": {"Rh(EtCp)(cod)*": [{"step": "Rh(EtCp)(cod)* → Rh(cyclo[C(CHCH3)CHCHCHCH])(cod)* + H*", "values": "as above"}, {"step": "Rh(EtCp)(cod)* → Rh(cyclo[CH2CH2CHCHCH2CHCHCH])(EtCp)* + H*", "rev-vdW-DF2": [-1.77, 0.65, 7.1, 8.1, 8.8], "r²SCAN+rVV10": [-2.12, 0.65, 7.1, 8.1, 8.8], "optB88-vdW": [-1.59, 0.65, 7.0, 8.0, 8.7], "RPBE": [-0.25, 0.82, 5.3, 6.6, 7.5], "bonds_at_the_saddle": "C–H 1.57 Å", "log10_prefactor": 13.8}, {"step": "Rh(EtCp)(cod)* → Rh(cod)* + (EtCp)*", "note": "Its top isn't a converged saddle, but is held where a learned potential's was.", "rev-vdW-DF2": [-2.12, 0.65, 5.8, 6.9, 7.8], "r²SCAN+rVV10": [-2.32, 0.65, 5.7, 6.9, 7.7], "optB88-vdW": [-2.09, 0.7, 5.2, 6.5, 7.4], "RPBE": [-1.4, 0.75, 4.7, 6.0, 7.0], "log10_prefactor": 12.6}, {"step": "Rh(EtCp)(cod)* → Rh(EtCp)(cod)(g)", "rev-vdW-DF2": [1.56, 1.56, 1.2, 4.0, 6.0], "r²SCAN+rVV10": [1.96, 1.96, -3.0, 0.5, 3.0], "optB88-vdW": [1.63, 1.63, 0.5, 3.5, 5.5], "RPBE": [-0.37, 0.0, 13.0, 13.1, 13.1], "log10_prefactor": 17.8}], "O2*": [{"step": "O2* → 2 O*", "values": "as above"}, {"step": "O2* → O2(g)", "rev-vdW-DF2": [1.7, 1.7, -1.0, 2.1, 4.2], "r²SCAN+rVV10": [1.71, 1.71, -1.1, 2.0, 4.1], "optB88-vdW": [1.73, 1.73, -1.3, 1.8, 3.9], "RPBE": [0.92, 0.92, 7.3, 8.9, 10.0], "log10_prefactor": 17.0}], "CH3OH*": [{"step": "CH3OH* → CH3OH(g)", "rev-vdW-DF2": [0.66, 0.66, 9.6, 10.7, 11.4], "r²SCAN+rVV10": [0.82, 0.82, 7.9, 9.2, 10.1], "optB88-vdW": [0.7, 0.7, 9.2, 10.3, 11.1], "RPBE": [0.03, 0.03, 13.0, 13.1, 13.1], "log10_prefactor": 16.5}, {"step": "CH3OH* → CH2OH* + H*", "rev-vdW-DF2": [-0.13, 0.68, 6.4, 7.4, 8.1], "r²SCAN+rVV10": [-0.22, 0.65, 6.8, 7.7, 8.4], "optB88-vdW": [-0.04, 0.79, 5.2, 6.4, 7.3], "RPBE": [0.12, 0.89, 4.1, 5.5, 6.5], "bonds_at_the_saddle": "C–H 1.47 Å", "log10_prefactor": 13.4}, {"step": "CH3OH* → CH3O* + H*", "rev-vdW-DF2": [-0.2, 0.81, 6.1, 7.2, 8.0], "r²SCAN+rVV10": [-0.3, 0.86, 5.6, 6.8, 7.7], "optB88-vdW": [-0.15, 0.85, 5.7, 6.9, 7.8], "RPBE": [0.04, 0.93, 4.8, 6.1, 7.1], "bonds_at_the_saddle": "O–H 1.56 Å", "log10_prefactor": 14.3}], "(EtCp)*": [{"step": "(EtCp)* → cyclo[C(CHCH3)CHCHCHCH]* + H*", "rev-vdW-DF2": [-0.46, 0.34, 10.3, 10.8, 11.2], "r²SCAN+rVV10": [-0.56, 0.31, 10.7, 11.1, 11.4], "optB88-vdW": [-0.39, 0.43, 9.4, 10.1, 10.5], "RPBE": [-0.27, 0.48, 8.9, 9.7, 10.2], "bonds_at_the_saddle": "C–H 1.42 Å", "log10_prefactor": 13.8}, {"step": "(EtCp)* + O* → cyclo[C(CHCH3)CHCHCHCH]* + OH*", "rev-vdW-DF2": [-0.17, 1.08, 2.7, 4.5, 5.8], "r²SCAN+rVV10": [-0.27, 1.16, 1.8, 3.8, 5.2], "optB88-vdW": [-0.14, 1.08, 2.7, 4.5, 5.8], "RPBE": [0.03, 1.02, 3.3, 5.0, 6.2], "bonds_at_the_saddle": "C–H 1.44 Å, H–O 1.14 Å", "log10_prefactor": 14.0}], "cod*": [{"step": "cod* → cyclo[CH2CH2CHCHCH2CHCHCH]* + H*", "rev-vdW-DF2": [-0.63, 0.23, 11.5, 11.7, 11.9], "r²SCAN+rVV10": [-0.7, 0.22, 11.5, 11.7, 11.9], "optB88-vdW": [-0.54, 0.31, 10.6, 11.0, 11.3], "RPBE": [-0.46, 0.35, 10.1, 10.6, 11.0], "bonds_at_the_saddle": "C–H 1.33 Å", "log10_prefactor": 13.7}, {"step": "cod* + O* → cyclo[CH2CH2CHCHCH2CHCHCH]* + OH*", "rev-vdW-DF2": [-0.34, 1.02, 3.6, 5.3, 6.5], "r²SCAN+rVV10": [-0.41, 1.09, 2.9, 4.7, 6.0], "optB88-vdW": [-0.29, 1.12, 2.6, 4.4, 5.8], "RPBE": [-0.16, 1.18, 1.9, 3.9, 5.3], "bonds_at_the_saddle": "C–H 1.42 Å, H–O 1.44 Å", "log10_prefactor": 14.3}, {"step": "cod* → cod(g)", "rev-vdW-DF2": [2.06, 2.06, -3.5, 0.4, 3.1], "r²SCAN+rVV10": [2.57, 2.57, -9.0, -4.1, -0.8], "optB88-vdW": [1.95, 1.95, -2.3, 1.3, 3.9], "RPBE": [-0.06, 0.0, 13.0, 13.1, 13.1], "log10_prefactor": 18.5}]}, "the_precursor_alone": {"about": "One dose and purge of the precursor on the clean face at 400 °C, in rev-vdW-DF2's simulation.", "gases_given_off_less_taken_up_per_nm2": {"H2(g)": 8.6, "Rh(EtCp)(cod)(g)": -1.2}, "left_on_each_nm2": {"CCHCHC(C)CHC*": 1.5, "CCHCHCHC*": 0.98, "CCHCHC*": 0.88}, "one_of_its_routes": "Rh(EtCp)(cod)(g) → Rh(s) + CCHCHC(C)CHC* + 2 CCHCHC* + 7 H2(g)", "steps": [{"step": "Rh(EtCp)(cod)(g) → Rh(EtCp)(cod)*", "values": "as above"}, {"step": "Rh(EtCp)(cod)* → Rh(cyclo[C(CHCH3)CHCHCHCH])(cod)* + H*", "values": "as above"}, {"step": "Rh(cyclo[C(CHCH3)CHCHCHCH])(cod)* → Rh(cod)* + cyclo[C(CHCH3)CHCHCHCH]*", "values": "as above"}, {"step": "Rh(cod)* → Rh(cyclo[CH2CH2CHCHCH2CHCHCH])* + H*", "values": "as above"}, {"step": "Rh(cyclo[CH2CH2CHCHCH2CHCHCH])* → Rh* + cyclo[CH2CH2CHCHCH2CHCHCH]*", "values": "as above"}, {"step": "cyclo[CH2CH2CHCHCH2CHCHCH]* → cyclo[CH2CHCHCHCH2CHCHCH]* + H*", "values": "as above"}, {"step": "cyclo[CH2CHCHCHCH2CHCHCH]* → cyclo[CCHCH2CHCHCHCH2CH]* + H*", "values": "as above"}, {"step": "cyclo[CCHCH2CHCHCHCH2CH]* → cyclo[CCCH2CHCHCHCH2CH]* + H*", "values": "as above"}, {"step": "cyclo[CCCH2CHCHCHCH2CH]* → cyclo[CCCH2CHCHCCH2CH]* + H*", "values": "as above"}, {"step": "cyclo[CCCH2CHCHCCH2CH]* → cyclo[CCCH2CHCHCCHCH]* + H*", "values": "as above"}, {"step": "cyclo[CCCH2CHCHCCHCH]* → cyclo[CCCHCHCCHCHCH]* + H*", "values": "as above"}, {"step": "cyclo[CCCHCHCCHCHCH]* → CCHCHCHCCHCHC*", "values": "as above"}, {"step": "cyclo[C(CHCH3)CHCHCHCH]* → cyclo[C(CHCH2)CHCHCHCH]* + H*", "values": "as above"}, {"step": "cyclo[C(CHCH2)CHCHCHCH]* → cyclo[C(CHCH)CHCHCHCH]* + H*", "values": "as above"}, {"step": "cyclo[C(CHCH)CHCHCHCH]* → cyclo[C(CHC)CHCHCHCH]* + H*", "values": "as above"}, {"step": "CCHCHCHCCHCHC* → CHCHCHC* + CCHCHC*", "values": "as above"}, {"step": "cyclo[C(CHC)CHCHCHCH]* → CHCHCHC(CH)CHC*", "rev-vdW-DF2": [0.55, 1.17, 0.9, 3.0, 4.5], "r²SCAN+rVV10": [0.51, 1.19, 0.7, 2.8, 4.3], "optB88-vdW": [0.66, 1.26, -0.1, 2.2, 3.8], "RPBE": [0.67, 1.26, -0.1, 2.2, 3.8], "bonds_at_the_saddle": "C–C 1.99 Å", "log10_prefactor": 13.3}, {"step": "CHCHCHC(CH)CHC* → CCHCHC(CH)CHC* + H*", "rev-vdW-DF2": [-0.14, 0.44, 9.7, 10.4, 10.8], "r²SCAN+rVV10": [-0.21, 0.41, 10.0, 10.6, 11.0], "optB88-vdW": [-0.07, 0.51, 9.0, 9.8, 10.3], "RPBE": [-0.1, 0.49, 9.2, 9.9, 10.5], "bonds_at_the_saddle": "C–H 1.59 Å", "log10_prefactor": 14.2}, {"step": "CCHCHC(CH)CHC* → CCHCHC(C)CHC* + H*", "rev-vdW-DF2": [-0.15, 0.42, 10.3, 10.9, 11.3], "r²SCAN+rVV10": [-0.17, 0.44, 10.0, 10.7, 11.1], "optB88-vdW": [-0.15, 0.42, 10.2, 10.8, 11.3], "RPBE": [-0.29, 0.3, 11.5, 11.9, 12.2], "bonds_at_the_saddle": "C–H 1.59 Å", "log10_prefactor": 14.6}, {"step": "CHCHCHC* → CCHCHC* + H*", "values": "as above"}, {"step": "2 H* → H2*, with no saddle by assumption", "times": "7", "values": "as above"}, {"step": "H2* → H2(g)", "times": "7", "values": "as above"}, {"step": "Rh* → Rh(s)", "values": "as above"}]}, "by_thermodynamics": {"about": "Each reactant's most favourable overall reaction by itself or with the film, whatever its rate, among the calculated solids and this network's gases, by rev-vdW-DF2's free energy at 300 °C.", "Rh(EtCp)(cod)": {"reaction": "Rh(EtCp)(cod)(g) → Rh(s) + 39/4 C(s) + 21/4 CH4(g)", "electronic energy, and free energy at 200, 300 and 400 °C with each gas at 1 bar, in eV": {"rev-vdW-DF2": [-5.4, -8.44, -9.0, -9.54], "r²SCAN+rVV10": [-5.55, -8.59, -9.15, -9.69], "optB88-vdW": [-5.59, -8.63, -9.19, -9.73], "RPBE": [-4.87, -7.9, -8.46, -9.0]}, "agreement": "The functionals agree on the sign at 300 °C, where they differ by up to 0.73 eV, or 8% of its mean size."}, "O2": {"reaction": "Rh(s) + O2(g) → RhO2(s)", "electronic energy, and free energy at 200, 300 and 400 °C with each gas at 1 bar, in eV": {"rev-vdW-DF2": [-2.83, -1.84, -1.65, -1.45], "r²SCAN+rVV10": [-3.03, -2.04, -1.85, -1.66], "optB88-vdW": [-3.05, -2.07, -1.87, -1.68], "RPBE": [-1.83, -0.85, -0.65, -0.46]}, "agreement": "The functionals agree on the sign at 300 °C, where they differ by up to 1.22 eV, or 81% of its mean size."}, "CH3OH": {"reaction": "CH3OH(g) → 1/4 CO2(g) + 3/4 CH4(g) + 1/2 H2O(g)", "electronic energy, and free energy at 200, 300 and 400 °C with each gas at 1 bar, in eV": {"rev-vdW-DF2": [-0.68, -0.99, -1.04, -1.09], "r²SCAN+rVV10": [-0.7, -1.01, -1.06, -1.11], "optB88-vdW": [-0.68, -0.99, -1.04, -1.1], "RPBE": [-0.78, -1.09, -1.15, -1.2]}, "agreement": "The functionals agree on the sign at 300 °C, where they differ by up to 0.11 eV, or 10% of its mean size."}}, "decomposition_in_the_gas": {"method": "Single points in Gaussian bases in our DFT code, on PBE0-D3(BJ) structures, for the single steps that a search with the learned potential OrbMol-v2 found likeliest. Saddles have transition-state theory's rates, and bonds that break without one a ceiling, from rejoining at every collision. The rates are for 10 Pa of the vapour in 100 Pa of N2, and are forward ones alone, so less is lost where the products rejoin. Surfaces, chains and routes of several steps aren't counted, and can be far faster. Against 5 measured rates of silanes' and aluminium alkyls' eliminations at high pressure, the rates were off by a mean factor of 18.1 in ωB97M-V, 19.8 in PBE0-D3(BJ) and 86.0 in r²SCAN-D4. As free-energy barriers, in ωB97M-V, 8 differences between them of over 0.2 eV (0.68 on average) were 29% off, and 100% had the right sign. So ωB97M-V missed our pass mark (tenfold, with differences under 50% off and 85% right in sign). No transition metal's rate was checked, nor the slowing at low pressure. These rates aren't in the simulation.", "Rh(EtCp)(cod)": {"fastest_at_400_°C": "Rh(EtCp)(cod) → Rh(EtCp) + cod", "doubts": ["A cyclic diene can pass its hydrogens to the metal and on to another ligand, or lose them as H2, in several steps, which the total lacks.", "Some of these results are doubtful; see the notes after them."], "log10 of a ceiling on the calculated channels' forward rate per second at 200, 300 and 400 °C": {"ωB97M-V": [-15.5, -9.0, -4.5], "PBE0-D3(BJ)": [-16.2, -10.0, -5.5], "r²SCAN-D4": [-12.9, -7.2, -3.3], "ωB97M(2)": [-18.1, -11.7, -7.0]}, "notes_on_the_results": {"doubts": ["The fastest channel, Rh(EtCp)(cod) → Rh(EtCp) + cod, needs a change of spin, so its real rate may be lower by many powers of ten.", "ωB97M-V's energy of Rh(EtCp)(cod) → Rh(EtCp) + cod is 54 kJ/mol below CCSD(T)'s 402 (both electronic), so the main value is unsure."]}}, "O2": {"fastest_at_400_°C": "O2 → 2 O", "log10 of a ceiling on the calculated channels' forward rate per second at 200, 300 and 400 °C": {"ωB97M-V": [-48.3, -38.7, -32.0], "PBE0-D3(BJ)": [-49.1, -39.4, -32.5], "r²SCAN-D4": [-51.4, -41.2, -34.1], "ωB97M(2)": [-47.9, -38.4, -31.7], "CCSD(T)": [-45.8, -36.6, -30.2]}}, "CH3OH": {"fastest_at_400_°C": "CH3OH → CH3 + OH", "log10 of a ceiling on the calculated channels' forward rate per second at 200, 300 and 400 °C": {"ωB97M-V": [-27.2, -20.1, -15.0], "PBE0-D3(BJ)": [-26.3, -19.3, -14.4], "r²SCAN-D4": [-24.5, -17.9, -13.2], "ωB97M(2)": [-27.5, -20.3, -15.2], "CCSD(T)": [-26.8, -19.7, -14.8]}}}}, "simulated_growth": {"about": "Simulated every 25 °C. Growth is the metal's atoms a nm² in the last cycle, and counts from 0.15. It's unlimited, as in chemical vapour deposition, if it's over 30 or if a dose of the precursor by itself still deposits over a quarter as much after 200 to 1,900 s of it, on the shared steps, which lack any traps or routes that this cycle's add. That deposit may then still be changing, by tenfold or more. What one reactant deposits otherwise is named at about that share, and etching is a net loss of the metal. Such rates assume an endless supply of gas. Self-limited growth needn't be saturated, since the cycle may clear the residues that stop a reactant by itself. A window is where growth is self-limited, the metal's share of the deposit is within 9 at.% of the film's, the precursor doesn't go on depositing with its residues, and no foreign solid is named. One is named only if it's favoured at the end of every dose (in unlimited growth, of the precursor's), among the elements and the incomplete set of compounds, nearly all binary, that were calculated. The face also has to hold over one atom a nm² of each of its foreign elements, even if only in whole ligands, so a solid may be favoured within a window too. Of several, the one that gains most for each of its atoms is named, though another may be more stable. All four functionals put every checked deposition from a halide, a carbonyl or RuO4 too far uphill, by about half of its enthalpy's mean size, so a lack of growth, or etching, may be false even where they agree.", "doubt": "The precursor's carbon has no sink in the model's main runs, so any that stays shuts the face, and limits the growth by assumption. A lack of deposition by the precursor alone, or a window's upper end, is therefore no sign that it's stable. In the other limit, if its carbon can also become graphite with no barrier, which may be too easy, the precursor alone first goes on depositing at 325 °C in rev-vdW-DF2. Only bare C atoms and chains become graphite, so any other fragments can jam the face, and delay that by over 100 K. RhO2 leaves as fast as its vapour pressure in the model allows at 350 to 400 °C in RPBE. That rate is an upper bound, and the pressure can be several powers of ten off, so any etching, onset or end of growth there is unsure. Up to 400 °C the film is etched as RhO2 in only some functionals (375 to 400 °C in RPBE), so that may be their error. At 375 °C that gas's vapour pressure is about 1e-17 Pa in rev-vdW-DF2, 1e-23 Pa in r²SCAN+rVV10, 1e-18 Pa in optB88-vdW and 1e-5 Pa in RPBE. Whether rev-vdW-DF2 has a window rests on which adsorbates are assumed to crowd each other.", "rev-vdW-DF2": {"outcomes": {"50 to 125 °C": "no growth of Rh, with solid C favoured", "150 °C": "self-limited growth, with solid C favoured", "175 to 650 °C": "self-limited growth"}, "°C": [100, 150, 200, 250, 300, 350, 400], "Rh in a cycle": [0, 0.23, 0.57, 1.2, 1.2, 1.2, 1.2], "Rh from the precursor alone, with no sink for its carbon": [0, 0, 0, 0, 0, 0, 0], "Rh from the precursor alone, if its residues can form solids, and its carbon graphite, with no barrier": [0, 0, 0, 0.0077, 0, 1.5, 2.5], "C left in broken ligands by its first dose": [17, 21, 21, 20, 20, 19, 19], "at_125_°C_where_the_cycles_give_no_growth": {"left_on_each_nm2": {"O*": 14, "CCHC*": 1.6, "RhO(cod)*": 1.4, "CCHCHC(C)CHC*": 0.35}}}, "r²SCAN+rVV10": {"outcomes": {"50 to 175 °C": "no growth of Rh, with solid C favoured", "200 °C": "self-limited growth, with solid C favoured", "225 to 650 °C": "self-limited growth"}, "°C": [100, 150, 200, 250, 300, 350, 400], "Rh in a cycle": [0, 0, 0.81, 1.3, 1.3, 1.3, 1.3], "Rh from the precursor alone, with no sink for its carbon": [0, 0, 0, 0, 0, 0, 0], "Rh from the precursor alone, if its residues can form solids, and its carbon graphite, with no barrier": [0, 0, 0, 0, 0, 1.1, 2.0], "C left in broken ligands by its first dose": [17, 22, 22, 21, 20, 20, 19], "at_175_°C_where_the_cycles_give_no_growth": {"left_on_each_nm2": {"O*": 14, "CCHC*": 4.0, "CCHCHC(C)CHC*": 0.52, "CHCCH*": 0.12}}}, "optB88-vdW": {"outcomes": {"50 to 125 °C": "no growth of Rh, with solid C favoured", "150 to 650 °C": "self-limited growth"}, "°C": [100, 150, 200, 250, 300, 350, 400], "Rh in a cycle": [0, 0.21, 0.75, 1.2, 1.2, 1.3, 1.2], "Rh from the precursor alone, with no sink for its carbon": [0.017, 0, 0, 0, 0, 0, 0], "Rh from the precursor alone, if its residues can form solids, and its carbon graphite, with no barrier": [0.017, 0, 0, 0, 0, 1.3, 2.7], "C left in broken ligands by its first dose": [17, 19, 21, 20, 20, 19, 19], "at_125_°C_where_the_cycles_give_no_growth": {"left_on_each_nm2": {"O*": 14, "RhO(cod)*": 2.2, "CCHC*": 0.26, "CCHCHC(C)CHC*": 0.13}}}, "RPBE": {"outcomes": {"50 to 300 °C": "no growth of Rh, with solid RhO2 favoured", "325 to 350 °C": "no growth of Rh", "375 to 650 °C": "etching"}, "°C": [100, 150, 200, 250, 300, 350, 400], "Rh in a cycle": [0, 0, 0, 0, 0, -0.074, -1.5], "Rh from the precursor alone, with no sink for its carbon": [0, 0, 0, 0, 0, 0, 0], "Rh from the precursor alone, if its residues can form solids, and its carbon graphite, with no barrier": [0, 0, 0, 0, 0, 0, 0], "C left in broken ligands by its first dose": [0, 0, 0, 0, 0, 0, 0], "at_350_°C_where_the_cycles_give_no_growth": {"left_on_each_nm2": {"O*": 8.0}}}, "rev-vdW-DF2, if every adsorbate crowds every other": {"50 °C": "no growth of Rh, with solid C favoured", "75 °C": "no growth of Rh, with solid RhO2 favoured", "100 to 300 °C": "no growth of Rh, with solid C favoured", "325 to 375 °C": "self-limited growth, with solid C favoured", "400 °C": "no growth of Rh, with solid RhO2 favoured", "425 to 650 °C": "self-limited growth"}}, "one_simulated_cycle": {"about": "Cycle 3 of rev-vdW-DF2's simulation at 300 °C, on each nm². Only the largest amounts are given.", "doses": [{"dose": "Rh(EtCp)(cod)", "gases_given_off_less_taken_up": {"H2(g)": 8.1, "CO(g)": 3.4, "Rh(EtCp)(cod)(g)": -1.2}, "left_after_its_purge": {"CCHCHC*": 1.1, "CCHCHCHC*": 0.98, "CCHCHCHCCHC*": 0.82, "CCHCHC(C)CHC*": 0.41, "CCHC*": 0.19}}, {"dose": "O2", "gases_given_off_less_taken_up": {"O2(g)": -28, "CO2(g)": 19, "H2O(g)": 4.3, "H2(g)": 0.66}, "left_after_its_purge": {"O*": 14}}, {"dose": "CH3OH", "gases_given_off_less_taken_up": {"H2(g)": 160, "CH3OH(g)": -83, "CO(g)": 72, "CO2(g)": 8.0, "H2O(g)": 5.6, "HCHO(g)": 0.055}, "left_after_its_purge": {"CO*": 3.4}}]}, "simulated_window_up_to_400_°C": {"rev-vdW-DF2": "175 to 400 °C", "r²SCAN+rVV10": "225 to 400 °C", "optB88-vdW": "150 to 400 °C", "RPBE": "none", "agreement": "The functionals disagree on whether there is one.", "rev-vdW-DF2, if every adsorbate crowds every other": "none", "rev-vdW-DF2, if the steps whose tops weren't found have no barrier": "175 to 400 °C", "what the precursor's own deposition leaves of each window if its carbon can also become graphite with no barrier": {"rev-vdW-DF2": "175 to 300 °C", "r²SCAN+rVV10": "225 to 325 °C", "optB88-vdW": "150 to 325 °C"}, "caveat": "Within rev-vdW-DF2's window, a long dose of the precursor by itself favours solid C. It might go on decomposing on that solid, which the model can't show, so a real window may end far lower.", "solids_within_a_cycle": "At 300 °C rev-vdW-DF2 favours solid C after Rh(EtCp)(cod), by 0.74 eV an atom; and RhO2 after O2, by 0.40 eV an atom; and C after CH3OH, by 0.21 eV an atom. The model keeps such atoms on top, for another dose to remove, so a real film may be less pure, or that solid.", "self-limited growth, without the window's other conditions": {"rev-vdW-DF2": "150 to 400 °C", "r²SCAN+rVV10": "200 to 400 °C", "optB88-vdW": "150 to 400 °C", "RPBE": "none"}}}